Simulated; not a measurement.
{"formula": "CrVS3", "space_group": "R-3", "property": "refractive index and optical absorption", "method": {"name": "r²SCAN by independent particles, moved to HSE06's gap, without excitons, local fields, phonons or spin–orbit coupling", "program": "dft", "known_error": "We have no test on magnets, and in our tests on 54 other crystals with direct gaps over 1.2 eV, it missed the refractive index measured below the gap by 3% on average."}, "notes": ["HSE06 can open a false gap in a magnetic chalcogenide, pnictide or intermetallic compound of V, Cr, Fe, Co or Ni that is really a metal, or make a real gap far too wide: in one of our tests three times the measured one.", "The onsets share the error of HSE06's gap. In our tests on 44 magnetic insulators of 3d metals, HSE06 missed the measured gap, mostly an edge of absorption, by 0.7 eV on average, and was usually too wide.", "The remaining notes are on the crystal's structure and ground state.", "r²SCAN can choose the wrong magnetic order, or give one to a crystal that really has none."], "caution": "Some of these results are doubtful; see the notes after them.", "structure": {"cell": {"a": 5.99, "c": 16.458}, "sites": [["Cr", "6c", 0, 0, 0.1583], ["V", "6c", 0, 0, 0.3402], ["S", "18f", -0.0153, 0.3344, 0.5822]], "relaxed_in": "r²SCAN", "starting_structure": "a calculated one from the Alexandria database"}, "values": {"refractive_index_at_long_wavelengths": 3.46, "electronic_permittivity": 12.0, "refractive_index_at_589_nm": 3.66, "refractive_index_at_589_nm_by_polarisation": {"across c": 3.79, "along c": 3.44}, "birefringence_at_long_wavelengths": 0.442, "birefringence_at_589_nm": 0.774, "abbe_number": null, "onset_of_direct_absorption_at_1_per_μm_eV": 1.52, "onset_above_band_gap_eV": 0.0, "onset_of_direct_absorption_at_10_per_μm_eV": 1.63, "direct_absorption_at_589_nm_per_μm": 20, "efficiency_of_an_ideal_solar_cell_0.5_μm_thick_by_direct_absorption_percent": 31.7}, "ground_state": {"method": "r²SCAN", "program": "dft", "energy_above_hull_meV_per_atom": 31, "magnetic_order": "antiferromagnetic"}, "notes_on_the_results": {"notes": ["Every transition is moved up by 0.96 eV, which makes the least direct gap 1.52 eV, as in HSE06. That is also its band gap.", "The transition across r²SCAN's least direct gap is weak: its Kane energy 2|p|²/m is 0.18 eV, as a mean over polarisations (0.04 across c and 0.45 along c). The first transition at that point whose mean Kane energy is 1 eV or more lies 1.51 eV higher.", "Some polarisation reaches 1 per μm at 1.52 eV, and at 1.63 eV all of them do, a spread of 0.11 eV. By axis, it is first reached at 1.55 eV across c and 1.52 eV along c.", "Up to 9 eV, the mean ε₂, smoothed by 0.1 eV, has peaks of 8.6 at 1.9 eV, 12 at 2.8 eV and 11 at 5.0 eV.", "Light of 589 nm lies above the direct gap, so the index there is the real part of a complex one, which we haven't tested and which can change fast with the wavelength. The mean index rises by 0.0061 from 656 to 486 nm, for an Abbe number of 437.8, which doesn't count, since the crystal absorbs at or near those wavelengths.", "Sunlight (AM1.5G) offers 28.4 mA/cm² above the band gap of 1.52 eV, of which a film 500 nm thick on a mirror, with no reflection at its front, absorbs 28.2. With only the radiative loss of a perfect absorber with that gap, a film's efficiency would be 31.7%. That is as uncertain as the absorption near the edge.", "The shift exceeds the gap that it corrects, so the strength of the absorption near the edge is uncertain. Where that absorption is strong, the index is uncertain too, even at long wavelengths. In a magnet one shift for all transitions is crude, and those within an ion's own shell, which colour many such crystals, are missing. Its magnetic order, with its orbitals, has less symmetry than the given structure, and so adds to any difference between polarisations. Domains, or warmth, would average that part out.", "The order of its spins splits polarisations that the given structure makes alike, so the spread of the onsets is unsure, and the birefringence may owe something to that order.", "The remaining notes are on the crystal's structure and ground state.", "Another structure of this formula, one from Alexandria in space group P2_1/m, lies 20 meV per atom below the crystal.", "In its magnetic order, a distortion strains the crystal by up to 1.6% and shifts atoms by up to 0.08 Å, which is averaged out in the structure that is given.", "Without a U, the gap in r²SCAN of a compound with moments on an open d shell can be several times too narrow."]}, "run_times": {"this_property": ["HSE06 single point with band energies (20 atoms, 24 k-points, bands at 11 k-points, spin-polarised): 61 s on 16 vCPUs (AMD EPYC).", "r²SCAN single point with independent-particle optics (20 atoms, 108 k-points, 199 bands, k·p interpolation between the k-points, spin-polarised): 2.3 min on 16 vCPUs (AMD EPYC).", "r²SCAN single point with independent-particle optics (20 atoms, 108 k-points, 1 k-point for the optics, 67 empty bands, spin-polarised): 96 s on 16 vCPUs (AMD EPYC).", "Together these used 79 vCPU-minutes."]}}